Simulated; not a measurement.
{"formula": "C10H12O8", "space_group": "P-1", "property": "orbital make-up of the electronic states", "method": {"name": "r²SCAN+rVV10, with Löwdin's projections of the states", "program": "our DFT code", "known_error": "In our tests on 61 crystals, our DFT code and VASP agreed within 0.05 eV on a centre and 1 point on a share nine times in ten, but another choice of orbitals often changes a share by 10 to 60% of itself, and typically moves a centre by 0.1 eV, or by 0.3 for an early metal's d and 0.7 for a metal's p."}, "notes": ["Our DFT code projects the states on free atoms' orbitals, made orthogonal by Löwdin's method, and our own script averages over energy, so counts and shares are approximate.", "A shell's centre is the mean energy of the middle 80% of its filled states, over all its element's atoms, and its marks are the means around their 10% and 90% points. Its count includes its share of the bonds, so a formally empty shell has one too.", "What a shell has below the lowest energy that is counted, as in the 2s bands of N, O and F, is left out, so its count can be short.", "Energies are from the valence-band top, and states are counted down to −12 eV. A shell may have gaps between its marks, so its centre is a mean and needn't be a level. Weight in a distant band can pull a mark far out, and the centre too.", "The shares of the highest filled and the lowest empty state are means over any states that are degenerate with them. Those within 0.3 eV can differ, since a flatter band nearby can outweigh that state.", "The rest of the states lies in shells that aren't named, such as most elements' outer s, or in no orbital, as between the atoms.", "The remaining notes are on the crystal's structure and ground state.", "In a crystal of molecules, the gap in r²SCAN+rVV10 was typically 35 to 45% narrower than by G₀W₀ in our tests."], "structure": {"cell": {"a": 4.859, "b": 7.148, "c": 8.566, "alpha": 107.21, "beta": 101.41, "gamma": 92.15}, "sites": [["C", "2i", 0.0745, 0.2875, 0.3159], ["C", "2i", 0.0752, 0.4224, 0.4875], ["C", "2i", 0.2372, 0.3691, 0.6322], ["C", "2i", 0.2784, 0.2246, 0.0825], ["C", "2i", 0.4085, 0.8195, 0.2876], ["H", "2i", 0.0899, 0.2465, -0.0003], ["H", "2i", 0.2806, 0.0695, 0.0721], ["H", "2i", 0.2512, 0.9004, 0.3454], ["H", "2i", 0.3102, 0.6881, 0.186], ["H", "2i", 0.4667, 0.2819, 0.0551], ["H", "2i", 0.4638, 0.086, 0.7558], ["O", "2i", 0.0926, 0.8579, 0.7497], ["O", "2i", 0.2117, 0.4368, 0.7753], ["O", "2i", 0.2805, 0.3406, 0.2527], ["O", "2i", 0.4131, 0.2373, 0.5815]], "relaxed_in": "r²SCAN+rVV10", "starting_structure": "a measured one from the Crystallography Open Database"}, "values": {"filled_shells": {"C 2p": {"electrons_per_atom": 2.4, "centre_eV": -4.69, "lower_mark_eV": -8.3, "upper_mark_eV": -1.5}, "H 1s": {"electrons_per_atom": 0.7, "centre_eV": -4.45, "lower_mark_eV": -9.5, "upper_mark_eV": -1.5}, "O 2p": {"electrons_per_atom": 4.4, "centre_eV": -3.14, "lower_mark_eV": -6.9, "upper_mark_eV": -0.4}}, "shares_within_0.3_eV_of_the_valence_band_top_percent": {"O 2p": 79, "C 2p": 18, "H 1s": 1, "the rest": 3}, "shares_within_0.3_eV_of_the_conduction_band_bottom_percent": {"C 2p": 66, "O 2p": 29, "H 1s": 1, "the rest": 3}, "shares_of_the_highest_filled_state_percent": {"O 2p": 82, "C 2p": 14, "the rest": 4}, "shares_of_the_lowest_empty_state_percent": {"C 2p": 66, "O 2p": 28, "H 1s": 2, "the rest": 4}}, "ground_state": {"method": "r²SCAN+rVV10", "program": "our DFT code", "energy_above_hull_meV_per_atom": 253, "magnetic_order": "none"}, "notes_on_the_results": {"notes": ["The remaining notes are on the crystal's structure and ground state.", "Its volume ends 5% smaller than in the measured structure from which it began. The calculation leaves out thermal and zero-point expansion.", "Another structure of this formula, a measured one (COD 2007015) in space group P-1 too, made of separate C₅H₆O₄ molecules, lies 80 meV per atom below the crystal."]}, "run_times": {"this_property": ["Our DFT code, r²SCAN+rVV10 single point with density of states (30 atoms, 96 k-points, 672-point k-mesh for the density of states): 43 s on 16 vCPUs (AMD EPYC)."]}}